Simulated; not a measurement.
{"formula": "FePdAu2", "space_group": "P4/mmm", "property": "magnetic ground state among collinear orders", "method": {"name": "r²SCAN", "program": "dft", "known_error": "On metals of V to Ni other than oxides and halides in our tests, it told rightly whether a magnet has a net moment or is an antiferromagnet in 82 of 96, made strong magnets' net moments 14% too large on average, and gave moments to 13 of 22 that have no magnetic order. Its competing phases and elements may have used any of our builds. Put on one zero, their energies agreed within 0.13 meV per atom in nine of ten, but about one magnetic run in fifty ended in another state."}, "notes": ["The moments are spins alone, and a site's is that within a sphere whose radius is about 0.4 of its atom's shortest bond.", "The values with spin–orbit coupling rest on a further run, with no atom moved and the spins started along c. All the others leave it out.", "Moments that are too large can reverse the polarisation's sign, as they do in iron.", "r²SCAN puts the magnetic metals Cr, Fe and Co too low in energy beside many of their compounds, so one that has been made can seem unstable, most of all where that element is among its competing phases.", "In our tests r²SCAN made most magnetic metals' net moments too large, a few by over half. A weak moment can be several times too large, and even a large one may not be real."], "caution": "Some of these results are doubtful; see the notes after them.", "structure": {"cell": {"a": 2.856, "c": 7.658}, "sites": [["Fe", "1a", 0, 0, 0], ["Pd", "1b", 0, 0, 0.5], ["Au", "2h", 0.5, 0.5, 0.2389]], "relaxed_in": "r²SCAN", "starting_structure": "a calculated one from the Alexandria database"}, "values": {"magnetic_order": "ferromagnetic", "kind_of_order_is_decided_in_this_method": true, "net_moment_μB_per_formula_unit": 3.38, "magnetisation_T": 0.63, "site_moments_μB": {"Fe": 3.3, "Pd": 0.09, "Au": 0.05}, "spin_polarisation_at_fermi_level_percent": -36, "with_spin_orbit": {"sizes_of_spin_moments_μB": {"Fe": 3.29}, "net_spin_moment_μB_per_formula_unit": 3.37}, "without_it_on_the_same_k_points": {"sizes_of_spin_moments_μB": {"Fe": 3.3}, "net_spin_moment_μB_per_formula_unit": 3.37}, "list_of_orders": [{"order": "parallel spins", "energy_meV_per_magnetic_atom": 0}, {"order": "spins opposed in none of the Fe–Fe pairs at 2.85 Å, none at 4.04 Å and all at 7.67 Å", "energy_meV_per_magnetic_atom": 9.3}, {"order": "spins opposed in 1/4 of the Fe–Fe pairs at 2.85 Å, half at 4.04 Å and none at 7.67 Å", "energy_meV_per_magnetic_atom": 87}, {"order": "spins opposed in half of the Fe–Fe pairs at 2.85 Å, half at 4.04 Å and all at 7.67 Å", "energy_meV_per_magnetic_atom": 165}, {"order": "spins opposed in all of the Fe–Fe pairs at 2.85 Å, none at 4.04 Å and none at 7.67 Å", "energy_meV_per_magnetic_atom": 285}]}, "ground_state": {"method": "r²SCAN", "program": "dft", "energy_above_hull_meV_per_atom": 57}, "notes_on_the_results": {"notes": ["By their coarse meshes of k-points, the list's energies can be several meV off.", "The polarisation is averaged over about 0.1 eV, and is negative since it favours the minority spin.", "This is the lowest state found from nine collinear starts. The list's distances and energies, per Fe, are from rougher runs with fewer k-points, on the structure relaxed from parallel spins. With the full k-points, and relaxed only where that promised a gain, the best other state lies 13.3 meV per Fe higher. The list leaves out further states, from +171 up."]}}